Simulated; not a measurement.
{"formula": "Cr5Rh", "space_group": "P4/mmm", "property": "optical response and colour of a metal", "method": {"name": "r²SCAN", "program": "dft", "known_error": "In our tests on 21 metals, its reflectance near 633 nm missed the measured one by 4 percentage points in the median, but by 19 to 28 in copper, TiN and AuAl₂, and in an earlier test by 38 in VN."}, "notes": ["The spectrum is that of independent particles, without local fields or spin–orbit coupling. The free electrons' damping isn't calculated, but taken as 0.1 eV. The transitions between bands are smeared by 0.1 eV, and their lifetimes, which would smooth peaks and dips, are left out.", "A reflectance is a flat surface's at normal incidence, and the colour is that of its mirror reflection in daylight. They and ε are means over polarisations. The film is free-standing and has that mean ε, and the sunlight is AM1.5G. The sphere is far smaller than the wavelength, and a value for a range is a mean over photon energy. The dip is the lowest clear local minimum from 390 to 750 nm, and its place is only rough.", "These are the figures of the magnetic order that is given, and can change much with that order. The plasma energy and colour can be far off if the moments are false.", "The lowest plasmon is taken as the first energy at which ε₁ rises through zero with an ε₂ under 2, or under 5 if that zero is sharp. The strongest peak of energy loss can lie far higher. Over 8 eV ε₁ often grazes zero, so the plasmon can be many eV wide, and another zero could have counted. Its energy hasn't been tested against measurement.", "The remaining notes are on the crystal's structure and ground state.", "r²SCAN puts the magnetic metals Cr, Fe and Co too low in energy beside many of their compounds, so one that has been made can seem unstable, most of all where that element is among its competing phases.", "r²SCAN can give a metal moments that are too large, or that the real one lacks, and can choose the wrong order.", "r²SCAN's large moments on Cr made several metals' volumes over 5% too large in our tests."], "values": {"unscreened_plasma_energy_of_free_electrons_eV": 3.36, "least_unscreened_plasma_energy_over_polarisations_eV": 2.52, "polarisation_of_plasmon_and_onset": "across c", "lowest_plasmon_eV": 9.72, "interband_onset_eV": null, "reflectance_percent": {"450 nm": 53, "550 nm": 55, "633 nm": 55, "650 nm": 56}, "permittivity_at_633_nm": {"ε1": 8.5, "ε2": 27}, "dip_in_reflectance": {"wavelength_nm": 430, "reflectance_percent": 52}, "interband_ε2": {"0.5 eV": 33, "0.75 eV": 21, "1 eV": 23, "1.25 eV": 27, "1.5 eV": 33, "2 eV": 26, "3 eV": 22, "5 eV": 14}, "colour_CIELAB": {"L*": 79, "a*": -1, "b*": 2, "C*": 2}, "sunlight_absorbed_by_an_opaque_piece_percent": 45, "daylight_through_a_10_nm_film_percent": 16, "width_of_hyperbolic_range_eV": 0.0, "absorption_of_a_small_sphere_in_water_um2_per_um3": {"400 to 700 nm": 9.4, "700 to 1350 nm": 3.2}, "mean_interband_ε2_from_800_to_2500_nm": 26}, "structure": {"cell": {"a": 2.967, "c": 9.015}, "sites": [["Cr", "1a", 0, 0, 0], ["Cr", "2g", 0, 0, 0.3234], ["Cr", "2h", 0.5, 0.5, 0.1645], ["Rh", "1d", 0.5, 0.5, 0.5]], "relaxed_in": "r²SCAN", "starting_structure": "a calculated one from the Alexandria database"}, "ground_state": {"method": "r²SCAN", "program": "dft", "energy_above_hull_meV_per_atom": 79, "magnetic_order": "ferrimagnetic"}, "notes_on_the_results": {"notes": ["The free electrons' plasma energy is 3.36 eV (3.7 across c and 2.5 along c). The plasmon is given for light polarised across c, where the crystal conducts best. That polarisation's ε₁ first rises through zero at 0.74 eV, but with an ε₂ of 24 that is too damped to count as a plasmon. The lowest zero that is sharp, or has little loss, is the plasmon at 9.72 eV.", "Up to 8 eV, the mean ε₂ of the transitions between bands has a local peak of 33 at 1.6 eV. For light polarised across c, the ε₂ of the transitions between bands is already over 1 at 0.3 eV, the lowest energy that is looked at, so no onset is given. A clear window, in which it stays under 1 just above the plasmon, is looked for only where the plasmon lies under 5 eV.", "The absorption of a small sphere of it in water has no strong, clear peak between 0.5 and 5 eV, but rises to 35 μm² per μm³ by 5 eV. The sphere's plasmon needs ε₁ near −3.5 and a small ε₂.", "From 0.42 eV to 0.74 eV, ε₁ is negative for one polarisation and positive for another. But to count as hyperbolic it has to be larger in size than ε₂ in both, and no such range is 0.05 eV wide. Within that stretch it comes nearest at 0.59 eV, where ε is −18 + 34i across c and 13 + 26i along c."]}, "run_times": {"this_property": ["r²SCAN single point with independent-particle optics (6 atoms, 1,152 k-points, 103 bands, k·p interpolation between the k-points, spin-polarised): 2.9 min on 4 vCPUs (Intel Xeon)."]}}